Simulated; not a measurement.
{"formula": "Ba4Ni3C5", "space_group": "C2/m", "property": "relaxed structure and formation energy", "method": {"name": "r²SCAN", "program": "dft", "known_error": "On alloys and other crystals with few anions or none in our tests, it missed measured formation enthalpies by 0.05 eV per atom and volumes by 1.5% on average. Its competing phases and elements may have used any of our builds. Put on one zero, their energies agreed within 0.13 meV per atom in nine of ten, but about one magnetic run in fifty ended in another state."}, "notes": ["A learned potential took the relaxation's first steps, and DFT finished it. No distortion of lower symmetry was looked for, except any that an order of spins or orbitals brings, so the crystal may be unstable against one.", "The hull is built from a list of measured and predicted phases of these elements, in the same method. Most of those were relaxed by a learned potential and then loosely by DFT, which in a few left the potential's cell as it was.", "In our tests the cohesive energies of 22 transition metals missed by 0.4 eV per atom on average, and a compound carries its elements' errors in proportion.", "The states at the Fermi level are averaged over about 0.1 eV.", "A label such as Ba1 counts that element's sites, in the structure's order.", "The formation energy is relative to bcc Ba, ferromagnetic fcc Ni and graphite.", "Our list of phases has no other structure of this formula, so none was compared."], "values": {"formation_energy_eV_per_atom": -0.112, "energy_above_hull_meV_per_atom": 37, "cohesive_energy_eV_per_atom": 5.13, "band_gap_eV": 0.0, "states_at_fermi_level_per_eV_per_atom": 0.3, "unenhanced_sommerfeld_coefficient_mJ_per_K2_per_mol_of_atoms": 0.72, "density_g_per_cm3": 5.42, "volume_Å3_per_atom": 20.05, "magnetic_order": "none", "dimensions_of_bonding": 3, "is_polar": false, "nearest_neighbours_Å": {"C–C": 1.29, "Ni–C": 1.81, "Ba–C": 2.85}, "neighbours": {"Ba1": "5 C (2 at 2.95, 1 at 2.99 and 2 at 3.05 Å) [distorted BaC₅ square pyramid; 2 more C at 3.52 Å]", "Ba2": "5 C (2 at 2.85, 1 at 2.92 and 2 at 3.09 Å)", "Ni1": "2 C at 2.01 Å (180° apart) and 4 Ni at 2.70 Å", "Ni2": "2 C at 1.81 and 1.82 Å (172° apart) and 2 Ni at 2.70 Å", "C1": "4 Ni (2 at 1.81 and 2 at 2.01 Å) and 2 Ba at 2.92 Å", "C2": "1 C at 1.29 Å and 5 Ba (1 at 2.99, 2 at 3.05 and 2 at 3.09 Å)", "C3": "1 C at 1.29 Å, 1 Ni at 1.82 Å (C–C–Ni 169°) and 4 Ba (2 at 2.85 and 2 at 2.95 Å)"}, "shortest_distances_of_other_pairs_Å": {"Ba–Ni": 3.23, "Ba–Ba": 3.64}, "lowest_mixture_of_other_formulas": [{"formula": "Ba7Ni2C12", "space_group": "P-3", "share_of_atoms": 0.729, "formation_energy_eV_per_atom": -0.198, "structure_is_from": "our own calculations"}, {"formula": "Ba2Ni3", "space_group": "P-3m1", "share_of_atoms": 0.226, "formation_energy_eV_per_atom": -0.018, "structure_is_from": "OQMD"}, {"formula": "Ni", "share_of_atoms": 0.045}], "energy_above_that_mixture_meV_per_atom": 37}, "structure": {"cell": {"a": 11.74, "b": 4.018, "c": 10.65, "beta": 106.72}, "sites": [["Ba", "4i", 0.0972, 0, 0.3944], ["Ba", "4i", 0.2499, 0, 0.8458], ["Ni", "2a", 0, 0, 0], ["Ni", "4i", 0.4651, 0, 0.1544], ["C", "2b", 0, 0.5, 0], ["C", "4i", 0.3476, 0, 0.3801], ["C", "4i", 0.408, 0, 0.296]], "relaxed_in": "r²SCAN", "before_relaxation": {"source": "a calculated one, made by putting other elements into a structure from the Materials Project or the Crystallography Open Database and relaxing it with the learned potential PET-OMat", "space_group": "C2/m", "cell": {"a": 11.982, "b": 4.011, "c": 10.718, "beta": 107.23}, "sites": [["Ba", "4i", 0.0971, 0, 0.3933], ["Ba", "4i", 0.2531, 0, 0.8455], ["Ni", "2a", 0, 0, 0], ["Ni", "4i", 0.4647, 0, 0.1534], ["C", "2b", 0, 0.5, 0], ["C", "4i", 0.3483, 0, 0.3793], ["C", "4i", 0.4075, 0, 0.2956]]}}, "notes_on_the_results": {"notes": ["Through its 5 C, Ba1 shares edges with 6 Ba, and corners with 6 Ba (Ba–C–Ba 84 to 171°). Through its 5 C, Ba2 shares edges with 4 Ba, and corners with 7 Ba (Ba–C–Ba 84 to 180°). That count leaves out Ni.", "The relaxed crystal is itself among the listed phases, one built by analogy with a form of Ca₄Ni₃C₅.", "No lower state came from starting with parallel or opposed spins."]}, "run_times": {"relaxation_and_ground_state": ["The learned potential PET-OMat, first guess at the structure, which DFT may not use (12 atoms): 9 s on 4 vCPUs (AMD EPYC).", "r²SCAN single point, 9 runs: from 9 s (12 atoms, 180 k-points, light settings) to 65 s (12 atoms, 150 k-points, spin-polarised, light settings) on 4 vCPUs, summing to 4.0 min.", "r²SCAN single point, 2 runs (24 atoms, spin-polarised, light settings): 31 s (90 k-points) and 38 s (80 k-points) on 16 vCPUs (Intel Xeon).", "r²SCAN relaxation (12 atoms, 160 k-points, 6 steps): 22 s on 4 vCPUs (AMD EPYC 9R45).", "r²SCAN single point with band energies (12 atoms, 200 k-points, bands at 282 k-points): 17 s on 16 vCPUs (AMD EPYC).", "Together these used 41 vCPU-minutes."]}}